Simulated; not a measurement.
{"formula": "Ba2PdUO6", "space_group": "C2/m", "property": "refractive index and optical absorption", "method": {"name": "r²SCAN by independent particles, moved to HSE06's gap, without excitons, local fields, phonons or spin–orbit coupling", "program": "dft", "known_error": "In our tests on 54 crystals with direct gaps over 1.2 eV, it missed the refractive index measured below the gap by 3% on average, while Abbe numbers were about a quarter too high, and absorption near the edge was often only half the measured."}, "notes": ["If this gap lies between the filled and the empty d levels of Pd, excitations within that shell can absorb light far below it.", "The onsets share the error of HSE06's gap. In our three tests on gaps that end in an empty f level, HSE06 without spin–orbit coupling lay 0 to 1.1 eV above the measured optical gap.", "Coordinates of k are in the reciprocal axes of the conventional cell.", "The remaining notes are on the crystal's structure and ground state.", "Where empty 5f levels set the gap, that in r²SCAN can be far narrower than a hybrid functional's, and we haven't tested it against measurement.", "With spin–orbit coupling a gap in r²SCAN is usually too narrow, so it needn't be nearer the real one than the gap without."], "caution": "Some of these results are doubtful; see the notes after them.", "structure": {"cell": {"a": 11.361, "b": 5.724, "c": 5.703, "beta": 119.07}, "sites": [["Ba", "4i", 0.2472, 0, 0.7254], ["Pd", "2a", 0, 0, 0], ["U", "2d", 0, 0.5, 0.5], ["O", "4i", 0.3046, 0, 0.2314], ["O", "8j", 0.0479, 0.2431, 0.29]], "relaxed_in": "r²SCAN", "starting_structure": "a calculated one from the Alexandria database"}, "values": {"refractive_index_at_long_wavelengths": 2.2, "electronic_permittivity": 4.85, "refractive_index_at_589_nm": 2.31, "refractive_index_at_589_nm_by_polarisation": {"nearly perpendicular to the bc plane": 2.15, "along b": 2.36, "at 4° from c": 2.39}, "birefringence_at_long_wavelengths": 0.18, "birefringence_at_589_nm": 0.243, "abbe_number": 13, "onset_of_direct_absorption_at_1_per_μm_eV": 3.03, "onset_above_band_gap_eV": 0.22, "onset_of_direct_absorption_at_10_per_μm_eV": 3.42, "direct_absorption_at_589_nm_per_μm": 0, "efficiency_of_an_ideal_solar_cell_0.5_μm_thick_by_direct_absorption_percent": 4.8}, "ground_state": {"method": "r²SCAN", "program": "dft", "energy_above_hull_meV_per_atom": 34, "magnetic_order": "none"}, "notes_on_the_results": {"notes": ["Every transition is moved up by 1.41 eV, which makes the least direct gap 2.81 eV, as in HSE06. That is also its band gap.", "The transition across r²SCAN's least direct gap, at the zone-boundary point k = (1, 0, −0.5), is forbidden or nearly so: its Kane energy 2|p|²/m is under 0.01 eV. No transition at that point up to 3.0 eV higher has a mean Kane energy of 1 eV.", "Some polarisation reaches 1 per μm at 2.92 eV, and at 3.20 eV all of them do, a spread of 0.28 eV. The first polarisation lies along b and the last perpendicular to the bc plane, 90° apart.", "Up to 10 eV, the mean ε₂, smoothed by 0.1 eV, has peaks of 3.2 at 3.8 eV, 6.0 at 5.2 eV and 3.8 at 7.7 eV.", "Sunlight (AM1.5G) offers 3.0 mA/cm² above the band gap of 2.81 eV, of which a film 500 nm thick on a mirror, with no reflection at its front, absorbs 2.1. With only the radiative loss of a perfect absorber with that gap, a film's efficiency would be 4.8%. That is as uncertain as the absorption near the edge.", "The shift exceeds the gap that it corrects, so the strength of the absorption near the edge is uncertain. With an empty 5f shell, the real absorption can begin far under HSE06's gap. UO₃'s begins about 1 eV under it (Wei et al., Chem. Sci. 16, 6744, 2025), and uranyl salts absorb from 2.5 eV (Skrodzki et al., Sci. Rep. 8, 11629, 2018), though our HSE06 gives UO₂F₂ a gap of 5.0 eV. If p, d or f levels of uranium form a band edge, spin–orbit coupling mixes them, which can brighten a weak or forbidden transition, though not one that parity forbids, and can shrink the spread between polarisations. r²SCAN misplaces the f levels of uranium, so the transitions from or to them are unreliable.", "Spin–orbit coupling, which is left out, narrows the least direct gap by 0.08 eV, and may move the onsets by as much. The Abbe number would be lower, with the edge so near to blue light."]}, "run_times": {"this_property": ["HSE06 single point with band energies (10 atoms, 5×5×5 k-mesh, bands at 7 k-points): 92 s on 16 vCPUs (AMD EPYC).", "r²SCAN single point with independent-particle optics (10 atoms, 120 k-points, 60-point k-mesh for the optics, 105 bands, k·p interpolation between the k-points): 57 s on 4 vCPUs (Intel Xeon).", "r²SCAN single point with independent-particle optics (10 atoms, 120 k-points, 1 k-point for the optics, 41 empty bands): 28 s on 4 vCPUs (Intel Xeon).", "Together these used 30 vCPU-minutes."]}}